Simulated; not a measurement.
{"formula": "Ca12Zn5In", "space_group": "Immm", "property": "relaxed structure and formation energy", "method": {"name": "r²SCAN", "program": "dft", "known_error": "On alloys and other crystals with few anions or none in our tests, it missed measured formation enthalpies by 0.05 eV per atom and volumes by 1.5% on average. Its competing phases and elements may have used any of our builds. Put on one zero, their energies agreed within 0.13 meV per atom in nine of ten, but about one magnetic run in fifty ended in another state."}, "notes": ["A learned potential took the relaxation's first steps, and DFT finished it. No distortion of lower symmetry was looked for, except any that an order of spins or orbitals brings, so the crystal may be unstable against one.", "The hull is built from a list of measured and predicted phases of these elements, in the same method. Most of those were relaxed by a learned potential and then loosely by DFT, which in a few left the potential's cell as it was.", "The states at the Fermi level are averaged over about 0.1 eV.", "A label such as Ca1 counts that element's sites, in the structure's order.", "The formation energy is relative to fcc Ca, hcp Zn and tetragonal In.", "Our list of phases has no other structure of this formula, so none was compared.", "r²SCAN can give a metal moments that are too large, or that the real one lacks, and can choose the wrong order."], "caution": "Some of these results are doubtful; see the notes after them.", "values": {"formation_energy_eV_per_atom": -0.214, "energy_above_hull_meV_per_atom": 14, "cohesive_energy_eV_per_atom": 2.14, "band_gap_eV": 0.0, "states_at_fermi_level_per_eV_per_atom": 0.67, "unenhanced_sommerfeld_coefficient_mJ_per_K2_per_mol_of_atoms": 1.58, "density_g_per_cm3": 2.74, "volume_Å3_per_atom": 31.04, "magnetic_order": "ferromagnetic", "kind_of_order_is_decided_in_this_method": false, "net_moment_μB_per_formula_unit": 0.09, "dimensions_of_bonding": 3, "is_polar": false, "nearest_neighbours_Å": {"Zn–Zn": 2.56, "Ca–Zn": 3.06, "Ca–In": 3.42}, "neighbours": {"Ca1": "3 Zn (1 at 3.10, 1 at 3.28 and 1 at 3.56 Å), 1 In at 3.42 Å and 9 Ca at 3.71 to 3.91 Å", "Ca2": "3 Zn (1 at 3.06 and 2 at 3.11 Å), 1 In at 3.51 Å and 10 Ca at 3.64 to 4.08 Å", "Ca3": "4 Zn (2 at 3.15, 1 at 3.26 and 1 at 3.35 Å), 9 Ca at 3.74 to 4.08 Å and 1 In at 3.96 Å", "Zn1": "8 Ca (4 at 3.28 and 4 at 3.35 Å)", "Zn2": "8 Ca (2 at 3.10, 4 at 3.11 and 2 at 3.26 Å) and 1 Zn at 3.16 Å", "Zn3": "1 Zn at 2.56 Å and 8 Ca (2 at 3.06, 4 at 3.15 and 2 at 3.56 Å)", "In": "12 Ca (4 at 3.42, 4 at 3.51 and 4 at 3.96 Å) [icosahedron]"}, "lowest_mixture_of_other_formulas": [{"formula": "Ca2Zn", "space_group": "I4/mmm", "share_of_atoms": 0.5, "formation_energy_eV_per_atom": -0.171, "structure_is_by_analogy": true}, {"formula": "Ca5Zn3", "space_group": "I4/mcm", "share_of_atoms": 0.296, "formation_energy_eV_per_atom": -0.191, "structure_is_from": "the Materials Project"}, {"formula": "Ca8In3", "space_group": "P-1", "share_of_atoms": 0.204, "formation_energy_eV_per_atom": -0.423, "structure_is_from": "the Materials Project"}], "energy_above_that_mixture_meV_per_atom": 14}, "structure": {"cell": {"a": 9.938, "b": 10.338, "c": 10.879}, "sites": [["Ca", "8l", 0, 0.1891, 0.2424], ["Ca", "8m", 0.3018, 0, 0.3327], ["Ca", "8n", 0.2792, 0.1808, 0], ["Zn", "2a", 0, 0, 0], ["Zn", "4g", 0, 0.3471, 0], ["Zn", "4j", 0.5, 0, 0.1178], ["In", "2c", 0.5, 0.5, 0]], "relaxed_in": "r²SCAN", "before_relaxation": {"source": "a calculated one from the Alexandria database", "space_group": "Immm", "cell": {"a": 10.076, "b": 10.235, "c": 10.878}, "sites": [["Ca", "8l", 0, 0.1945, 0.2427], ["Ca", "8m", 0.2935, 0, 0.3283], ["Ca", "8n", 0.277, 0.1832, 0], ["Zn", "2a", 0, 0, 0], ["Zn", "4g", 0, 0.3586, 0], ["Zn", "4j", 0.5, 0, 0.1203], ["In", "2c", 0.5, 0.5, 0]]}}, "notes_on_the_results": {"notes": ["The magnetic order is undecided, since no order with opposed spins was tried."]}, "run_times": {"relaxation_and_ground_state": ["The learned potential PET-MAD, first guess at the structure, which DFT may not use (18 atoms): 15 s on 4 vCPUs (AMD EPYC).", "r²SCAN single point, 2 runs (18 atoms): 17 s (72 k-points, light settings) and 61 s (3×3×3 k-mesh, spin-polarised) on 4 vCPUs (AMD EPYC).", "r²SCAN single point, 4 runs (18 atoms): from 14 s (192 k-points) to 58 s (192 k-points, spin-polarised) on 16 vCPUs (AMD EPYC), summing to 1.9 min.", "r²SCAN relaxation, 2 runs (18 atoms, 72 k-points, 6 steps): 20 s and 74 s (spin-polarised) on 16 vCPUs (AMD EPYC).", "r²SCAN single point with band energies (18 atoms, 192 k-points, bands at 90 k-points, spin-polarised): 2.2 min on 16 vCPUs (AMD EPYC).", "Together these used 98 vCPU-minutes."]}}